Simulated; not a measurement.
{"conductor": "Rh (fcc)", "boundary": "Σ3 (111)[1-10] symmetric tilt boundary (the coherent twin)", "disorientation_deg": 60.0, "guest": "B", "series": ["The resistance that guests add to the Σ3 (111)[1-10] symmetric tilt boundary of Rh (fcc)", "The resistance that B adds to conductors' grain boundaries"], "method": "Landauer transmission at zero bias between two semi-infinite perfect crystals, from plane-wave PAW DFT in our DFT code, in r²SCAN, PBEsol and LAK (the meta-GGA of Lebeda, Aschebrock and Kümmel), all on one structure. The junction's potential comes from a slab of 67 atoms, with about 15 Å or more of each crystal, k-points that span 38 Å or more, a Gaussian smearing of 0.1 eV and no search for lower electronic states. Each crystal's potential comes from a bulk run of its own. The plane waves fade out smoothly around 450 eV in r²SCAN, 360 eV in PBEsol and 570 eV in LAK. The conductance per area, G, is averaged over the electrons' energies at 300 K, with the atoms at rest, and is summed over 1,013 inequivalent k-points in r²SCAN, which the program refined. With G₁ and G₂ the perfect crystals' ballistic conductances, the specific resistance is 1/G − (1/G₁ + 1/G₂)/2, a formula that takes the arriving electrons' directions to be randomised. 1 fΩ m² is 10⁻¹⁵ Ω m². Those sizes and methods are of the cell with 5.33 guests per nm². The clean boundary has the same cutoffs, in its own repeat.", "structure_found_by": "The clean boundary is flat, ordered and at 0 K. 3,485 trials on interatomic potentials, ranked by the learned potential PET-MAD, proposed its forms. r²SCAN relaxed the best in a periodic bicrystal, whose boundaries are about 13 Å apart, and this is the lowest that ended soundly, or the simplest that ties with it. It was then set between two perfect crystals at r²SCAN's lattice, which were held at the offset of that bicrystal's grains, and r²SCAN relaxed the 20 Å between them again, in a slab with about 7 Å or more of each. At 1.33 guests per nm², a learned potential proposed the guest's sites, r²SCAN relaxed 5 of them, and the lowest sound one was taken. Each denser cell starts from that site in a smaller repeat, with no new search, so it needn't be the lowest form at its coverage, and whether it would form wasn't calculated. Every cell was relaxed as a bicrystal with guests at one of its two boundaries, whose grains could part and slide, and then between perfect crystals as the clean one was. The guests are an ordered array, and not a random one. The dilute guest had no moment over 0.1 μB, so no cell has spin.", "tests": "On 15 ordered grain boundaries in 11 conductors, 25 Å of each crystal in the slab changed the resistance by at most 0.5%. Relaxing a region about 10 Å thicker around each of those boundaries changed its resistance by at most 2%. As a second code, SIESTA with TBtrans repeated 200 of our smaller ordered boundaries in PBEsol, on the same structures and by the same formula. Of those, 95 had a guest, and 183 were drawn at random. It gave no result on 2 more. Our DFT code's whole resistance differed from SIESTA's by a median 1.3%, and by at most 20%. In seven null tests, in which the guest was the host's own atom in a shaken supercell, the resistance came within 1.5% of the clean boundary's, and our margin for a real change is twice that. Without the refined run, what the guests add in the main method moved by a median 0.2% of the clean boundary's resistance, and by at most 3%, in 51 cells of 19 cases. A null test at copper's coherent twin was then 3.6% off, so without that run the margin is 7% at a boundary that reflects under a tenth.", "lab_check": "We found no usable measurement of what a known amount of an impurity adds to a boundary's resistance. On elemental metals' clean boundaries this method missed its lab check, as in earlier studies, since real polycrystals resisted up to several times as much.", "the_dilute_site": {"about": "In r²SCAN, PBEsol and RPBE, on r²SCAN's structures, scaled to each method's lattice, at a fixed length and at 0 K. A negative energy favours the boundary over the guest's lowest site in the bulk. In 20 tests, twice the area moved such an energy by about 0.04 eV on average (3 to 6% of the mean size), and by 0.2 eV at most. The lab check above isn't of these energies.", "sort": "an added atom", "distance_from_the_boundary's_plane_A": 3.28, "segregation_energy_eV": {"r²SCAN": 0.01, "PBEsol": 0.0, "RPBE": 0.0}}, "by_coverage": [{"guests_per_nm2": 1.33, "guests'_spacing_along_their_rows_and_between_those_A": [9.3, 8.1], "doubts": ["Some of these results are doubtful; see the notes after them."], "results": {"r²SCAN": {"specific_resistance_fOhm_m2": 0.0994, "conductance_per_fOhm_m2": 1.814, "perfect_crystal's_ballistic_conductance_per_fOhm_m2": 2.21, "percent_of_channels_reflected": 18.0, "program's_estimate_of_the_k_sum's_error_in_the_conductance_percent": 0.5}, "PBEsol": {"specific_resistance_fOhm_m2": 0.103, "conductance_per_fOhm_m2": 1.792, "perfect_crystal's_ballistic_conductance_per_fOhm_m2": 2.2, "percent_of_channels_reflected": 18.5, "program's_estimate_of_the_k_sum's_error_in_the_conductance_percent": 0.5}, "LAK": {"specific_resistance_fOhm_m2": 0.0936, "conductance_per_fOhm_m2": 1.849, "perfect_crystal's_ballistic_conductance_per_fOhm_m2": 2.24, "percent_of_channels_reflected": 17.3, "program's_estimate_of_the_k_sum's_error_in_the_conductance_percent": 0.9}}, "clean_boundary's_specific_resistance_fOhm_m2": {"r²SCAN": 0.0737, "PBEsol": 0.0779, "LAK": 0.0672}, "added_resistance_fOhm_m2": {"r²SCAN": 0.0257, "PBEsol": 0.0254, "LAK": 0.0264}, "added_as_percent_of_the_clean": {"r²SCAN": 35, "PBEsol": 33, "LAK": 39}, "agreement": "All 3 methods with a value have it raise the resistance, by 33% to 39%.", "in_r²SCAN": {"guest's_neighbours_within_1.25_times_its_shortest_bonds_A": {"Rh": [2.03, 2.03, 2.03, 2.03, 2.03, 2.03]}, "widening_over_the_clean_boundary_A": 0.06, "grains'_slide_from_the_start_A": 0.0, "largest_change_in_a_distance_under_3.5_A_from_the_start_A": 0.01, "guest's_Bader_charge_e": 0.31}, "notes_on_the_results": {"doubts": ["In r²SCAN and PBEsol and LAK this cell or the clean one lacks the second, refined self-consistent run, so their difference is less sure."]}}, {"guests_per_nm2": 3.2, "guests'_spacing_along_their_rows_and_between_those_A": [4.7, 6.7], "doubts": ["Some of these results are doubtful; see the notes after them."], "results": {"r²SCAN": {"specific_resistance_fOhm_m2": 0.146, "conductance_per_fOhm_m2": 1.673, "perfect_crystal's_ballistic_conductance_per_fOhm_m2": 2.21, "percent_of_channels_reflected": 24.4, "program's_estimate_of_the_k_sum's_error_in_the_conductance_percent": 0.5}, "PBEsol": {"specific_resistance_fOhm_m2": 0.15, "conductance_per_fOhm_m2": 1.656, "perfect_crystal's_ballistic_conductance_per_fOhm_m2": 2.2, "percent_of_channels_reflected": 24.8, "program's_estimate_of_the_k_sum's_error_in_the_conductance_percent": 0.5}, "LAK": {"specific_resistance_fOhm_m2": 0.142, "conductance_per_fOhm_m2": 1.695, "perfect_crystal's_ballistic_conductance_per_fOhm_m2": 2.23, "percent_of_channels_reflected": 24.1, "program's_estimate_of_the_k_sum's_error_in_the_conductance_percent": 0.6}}, "clean_boundary's_specific_resistance_fOhm_m2": {"r²SCAN": 0.0737, "PBEsol": 0.0779, "LAK": 0.0672}, "added_resistance_fOhm_m2": {"r²SCAN": 0.0723, "PBEsol": 0.072, "LAK": 0.0751}, "added_as_percent_of_the_clean": {"r²SCAN": 98, "PBEsol": 92, "LAK": 112}, "agreement": "All 3 methods with a value have it raise the resistance, by 92% to 112%.", "in_r²SCAN": {"guest's_neighbours_within_1.25_times_its_shortest_bonds_A": {"Rh": [2.02, 2.03, 2.03, 2.03, 2.04, 2.04]}, "widening_over_the_clean_boundary_A": 0.17, "grains'_slide_from_the_start_A": 0.01, "largest_change_in_a_distance_under_3.5_A_from_the_start_A": 0.22, "guest's_Bader_charge_e": 0.31}, "notes_on_the_results": {"doubts": ["In r²SCAN and PBEsol and LAK this cell or the clean one lacks the second, refined self-consistent run, so their difference is less sure."]}}, {"guests_per_nm2": 5.33, "guests'_spacing_along_their_rows_and_between_those_A": [4.7, 4.0], "doubts": ["Some of these results are doubtful; see the notes after them."], "results": {"r²SCAN": {"specific_resistance_fOhm_m2": 0.205, "conductance_per_fOhm_m2": 1.523, "perfect_crystal's_ballistic_conductance_per_fOhm_m2": 2.21, "percent_of_channels_reflected": 31.2, "program's_estimate_of_the_k_sum's_error_in_the_conductance_percent": 0.6}, "PBEsol": {"specific_resistance_fOhm_m2": 0.202, "conductance_per_fOhm_m2": 1.524, "perfect_crystal's_ballistic_conductance_per_fOhm_m2": 2.2, "percent_of_channels_reflected": 30.7, "program's_estimate_of_the_k_sum's_error_in_the_conductance_percent": 0.7}, "LAK": {"specific_resistance_fOhm_m2": 0.21, "conductance_per_fOhm_m2": 1.519, "perfect_crystal's_ballistic_conductance_per_fOhm_m2": 2.23, "percent_of_channels_reflected": 32.0, "program's_estimate_of_the_k_sum's_error_in_the_conductance_percent": 0.6}}, "clean_boundary's_specific_resistance_fOhm_m2": {"r²SCAN": 0.0737, "PBEsol": 0.0779, "LAK": 0.0672}, "added_resistance_fOhm_m2": {"r²SCAN": 0.131, "PBEsol": 0.124, "LAK": 0.143}, "added_as_percent_of_the_clean": {"r²SCAN": 178, "PBEsol": 159, "LAK": 213}, "agreement": "All 3 methods with a value have it raise the resistance, by 159% to 213%.", "in_r²SCAN": {"guest's_neighbours_within_1.25_times_its_shortest_bonds_A": {"Rh": [2.04, 2.04, 2.04, 2.04, 2.04, 2.04]}, "widening_over_the_clean_boundary_A": 0.3, "grains'_slide_from_the_start_A": 0.01, "largest_change_in_a_distance_under_3.5_A_from_the_start_A": 0.18, "guest's_Bader_charge_e": 0.3}, "notes_on_the_results": {"doubts": ["In r²SCAN and PBEsol and LAK this cell or the clean one lacks the second, refined self-consistent run, so their difference is less sure."]}}], "the_boundary": {"about": "In r²SCAN, for the clean boundary in the periodic bicrystal. A bond joins atoms within 3.24 Å. An atom is disturbed if its neighbours lie, as a root mean square, over a tenth of the shortest bond from their places in either grain. So small an energy is sensitive to the k-points. ", "lattice_constants_A": [3.801, 3.801, 3.801], "energy_J_m2": 0.133, "excess_volume_A3_per_A2": 0.0, "repeat's_area_A2": 6.3, "the_boundary's_plane_is": "a mirror", "disturbed_atoms_per_nm2": 16.0, "net_bonds_missing_per_nm2": 0.0, "shortest_distances_A": {"bicrystal": {"Rh–Rh": 2.68}, "bulk": {"Rh–Rh": 2.69}}}, "structure_at_5.33_guests_per_nm2": {"guest's_place_among_the_atoms_between_counted_from_0": 6, "repeat_in_the_plane_A": [[4.0312, 2.3274, 0.0], [-4.0312, 2.3274, 0.0]], "lower_crystal": {"fills_the_heights_below_A": 5.443, "vectors_A": [[1.3437, -2.3274, 0.0], [2.6874, 0.0, 0.0], [1.3437, -0.7758, 2.1943]], "atoms_A": [["Rh", 2.016, 1.168, 6.54]]}, "atoms_between_A": [["Rh", 2.016, 1.168, 6.541], ["Rh", 0.672, 3.495, 6.535], ["Rh", -0.671, 1.168, 6.535], ["Rh", -0.605, 2.682, 8.745], ["Rh", 0.607, 0.354, 8.745], ["Rh", 2.016, 2.796, 8.745], ["B", 2.016, 1.168, 9.982], ["Rh", -2.015, 1.871, 11.214], ["Rh", 3.424, 1.981, 11.213], ["Rh", 0.609, 1.981, 11.213], ["Rh", 2.016, 1.168, 13.427], ["Rh", 0.672, 3.495, 13.435], ["Rh", -0.671, 1.168, 13.435], ["Rh", -2.015, 1.943, 15.625], ["Rh", 3.361, 1.945, 15.625], ["Rh", 0.672, 1.945, 15.625], ["Rh", -0.671, 2.72, 17.81], ["Rh", 0.673, 0.392, 17.81], ["Rh", 2.016, 2.72, 17.81], ["Rh", 0.673, 3.496, 20.006], ["Rh", 2.016, 1.168, 20.007], ["Rh", -0.671, 1.168, 20.006], ["Rh", 3.36, 1.944, 22.2], ["Rh", 0.673, 1.944, 22.2], ["Rh", -2.015, 1.944, 22.2]], "upper_crystal": {"fills_the_heights_above_A": 23.303, "vectors_A": [[-1.3437, 2.3274, 0.0], [-2.6874, 0.0, 0.0], [-1.3437, 0.7758, 2.1943]], "atoms_A": [["Rh", 0.673, 3.496, 20.012]]}}, "notes_on_the_results": {"doubts": ["In r²SCAN the guest hardly binds to this boundary, if at all, so it wouldn't gather there. Its site lies 3.3 Å from the plane, inside a grain."]}, "run_times": ["r²SCAN relaxation between two leads, in our DFT code, 2 runs (15 to 43 atoms): 10 to 60 s each on 16 vCPUs (AMD EPYC).", "r²SCAN relaxation of a bicrystal and its third vector, in our DFT code, 2 runs (144 to 145 atoms): 47 to 229 s each on 32 vCPUs (AMD EPYC 9755, Intel Xeon).", "r²SCAN relaxation between two leads, in our DFT code, 2 runs (71 to 169 atoms): 100 to 564 s each on 32 vCPUs (AMD EPYC 9755, Intel Xeon).", "r²SCAN transmission in our DFT code (265 atoms): 658 s on one H100.", "PBEsol transmission in our DFT code (265 atoms): 614 s on one H100.", "LAK transmission in our DFT code (265 atoms): 572 s on one H100.", "r²SCAN transmission in our DFT code, 2 runs (23 to 67 atoms): 173 to 932 s each on 16 vCPUs (AMD EPYC, AMD EPYC 9755).", "PBEsol transmission in our DFT code, 2 runs (23 to 67 atoms): 87 to 1,263 s each on 16 vCPUs (AMD EPYC, Intel Xeon 6975P-C).", "LAK transmission in our DFT code, 2 runs (23 to 67 atoms): 253 to 1,374 s each on 16 vCPUs (AMD EPYC, Intel Xeon 6975P-C).", "r²SCAN relaxation of a bicrystal and its third vector, in our DFT code, 4 runs (36 to 61 atoms): 12 to 209 s each on 16 vCPUs (Intel Xeon, Intel Xeon 6975P-C).", "r²SCAN transmission in our DFT code (111 atoms): 2,505 s on 32 vCPUs (Intel Xeon).", "PBEsol transmission in our DFT code (111 atoms): 2,310 s on 32 vCPUs (AMD EPYC 9755).", "LAK transmission in our DFT code (111 atoms): 2,634 s on 32 vCPUs (AMD EPYC 9755)."]}